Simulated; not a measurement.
{"property": "core-level binding energies and their shifts (XPS)", "surface": "bare Mo(110)", "species": "Mo(NtBu)2(NMe2)2 (bis(tert-butylimido)bis(dimethylamido)molybdenum), adsorbed whole. Its Mo is bonded to 2 Mo of the surface; 4 of its N are each bonded to 1 Mo of the surface.", "structure_from": "r²SCAN+rVV10 in our DFT code relaxed it, after a search with a learned potential. It's the lowest structure found in which the adsorbate stays whole, but the search also met a lower product of a reaction. In that functional it lies at -5.30 eV from the clean slab and the free adsorbate.", "series": ["Core levels after adsorption of compounds of Mo on bare Mo(110), changing the ligands", "Core levels after adsorption of Mo(NtBu)2(NMe2)2 on the close-packed faces of bare metals, changing the metal", "Core levels after adsorption of Mo(NtBu)2(NMe2)2 on the metals, nitrides and oxides that meet in selective deposition, changing the surface"], "slab": "The slab was cut from the bulk crystal, with 4 atomic layers. The lowest 2 are held at the bulk's places. Its pattern was then repeated in a wider cell. Here its cell has 89 Mo, 12 C, 4 N and 30 H in all, on 1.54 nm², which makes 0.65 of the added species per nm².", "definition": "A binding energy is the energy that takes one electron out of that atom's core shell, with the other electrons relaxed and the nuclei held, as in the main line of an X-ray photoelectron spectrum (XPS). It counts from the Fermi level. For a shift from a gas, the clean face's work function is added. A shift is this line less the other, so that a positive one is a higher binding energy. Its initial-state part is the change in the depth of the shell's Kohn–Sham level without a hole, and its final-state part is the rest, which is negative where the hole is better screened. Satellites, multiplets and vibrations are left out.", "method": "Plane-wave PAW DFT in VASP 6.6.1, in r²SCAN, RPBE and PBEsol, all on that one structure, with a cutoff of 450 eV, real-space projectors, Gaussian smearing of 0.15 eV, a shifted 3×3 mesh, and the Coulomb kernel cut off across the vacuum. The PAW files are Mo_sv, C, N_GW and H. Each energy is the difference of two self-consistent total energies, with and without the hole (ΔSCF). The hole is spherical and has no spin, and the rest of the core is frozen. The runs have no spin. The electron goes to the Fermi level. Our own classical correction, for a charge and its mirror image with the calculated dipole, takes out the repulsion of the hole's periodic images. Charges are Bader's, from critic2, and count the hole's own. They're only a rough guide to a shift, since a hole makes its atom's basin swell, and the border between two atoms of one element moves easily. So a species' gain of Bader electrons overstates what the hole draws from the slab, most of all where its atom is bonded to the surface. A bond here is a distance within about 0.4 Å of the sum of two covalent radii.", "scale": "The calculation gives only differences, so each functional is made to match one measured line of each element, which no shift depends on: Mo 3d5/2 at 227.9 eV from the Fermi level in molybdenum (as given by the X-Ray Data Booklet); N 1s at 405.52 eV in NH3 gas (as given by Jana and Herbert, 2023); C 1s at 290.84 eV in CH4 gas (as given by Wang and Chong, 2025).", "known_errors": "Our lab check was on faces of metals, clean and with atoms or small molecules. r²SCAN missed 19 measured shifts of the substrate's own top atoms by 0.07 eV on average, or 20% of their mean size (RPBE by 0.06 eV and PBEsol by 0.06 eV), and by 0.1 at most, and had the right sign in 15 of the 15 of 0.2 eV or more. It missed 34 binding energies by 0.20 eV on average, or 0.05% (RPBE by 0.26 eV and PBEsol by 0.27 eV), and by 0.7 at most. In a change of those from one species or surface to another it missed by 0.29 eV, or 23% of the changes' mean size. That met our own marks. It had no case like this one, with such a species on this sort of substrate, so these values' errors may be larger. A transition metal's own line in a compound is less sure: r²SCAN missed 6 measured shifts of Ti, Cr, Fe and Co between gases by 0.45 eV on average, or 18% (HSE06 by 0.30 eV). On the molecules by which we chose the PAW files, r²SCAN's shifts differed on average from those of all-electron PySCF, whose whole core relaxes, by 0.17 eV for Mo (3%; 4 molecules; 0.04 eV in the final-state part alone), 0.04 eV for N (1%; 8 molecules; 0.02 eV in the final-state part alone) and 0.05 eV for C (1%; 10 molecules; 0.03 eV in the final-state part alone). In tests on Al, Cu or Ru, a line moved by 0.02 eV on average and 0.07 at most with the holes twice as far apart, at the same coverage (6 holes, in PBEsol); by 0.01 eV on average and 0.02 at most with a finer k-mesh (6 holes, in PBEsol); by 0.04 eV on average and 0.14 at most with a cutoff of 600 eV and exact projectors (6 holes, in r²SCAN). At the top of a tall species the holes' distance moved one by 0.11 eV. No thicker slab of a metal was tested. No shift of a surface species from a free molecule was checked against measurements, and such a one also has the error of the face's vacuum level. The lines are for this coverage, and include the field of the species in the other cells. In three PBEsol tests outside metals, a quarter of the coverage moved a line by 0.14 to 0.37 eV, or 14 to 27% of the species' change to the vacuum level. A line also depends on its structure: bonds 0.02 Å shorter moved one molecule's Hf 4f by 0.22 eV.", "substrate": {"about": "Its own lines are of a hole in a supercell of 64 atoms of the bulk crystal, at the slab's calculated lattice. The scales' crystals have lattices of their own, so even a pure metal's line can differ a little from the one that sets its scale.", "binding_energy_eV": {"Mo 3d5/2": {"r²SCAN": 227.9, "RPBE": 227.9, "PBEsol": 227.9}}, "clean_face's_work_function_eV": {"r²SCAN": 4.63, "RPBE": 4.45, "PBEsol": 4.74}, "work_function_with_the_species_in_r²SCAN_eV": 3.18}, "lines": [{"line": "Mo 3d5/2", "atom": "Mo1", "which_is": "Mo in Mo(NtBu)2(NMe2)2, bonded to 4 N, and to 2 Mo of the surface", "atoms_like_it_with_itself": 1, "bond_lengths_ang": {"N": [2.07, 2.07, 2.19, 2.19], "surface Mo": [2.65, 2.65]}, "height_over_the_clean_face's_outermost_heavy_atom_ang": 2.2, "binding_energy_eV": {"r²SCAN": 228.27, "RPBE": 228.17, "PBEsol": 228.17}, "shifts": [{"from": "the substrate's own line", "eV": {"r²SCAN": 0.37, "RPBE": 0.28, "PBEsol": 0.27}, "initial-state_part_in_r²SCAN_eV": 0.51, "final-state_part_in_r²SCAN_eV": -0.14}, {"from": "free Mo(NtBu)2(NMe2)2's Mo bonded to 4 N", "eV": {"r²SCAN": -2.27, "RPBE": -2.25, "PBEsol": -1.93}, "initial-state_part_in_r²SCAN_eV": 0.65, "final-state_part_in_r²SCAN_eV": -2.92}], "in_r²SCAN": {"bader_charge_without_and_with_the_hole_e": [1.23, 0.83], "species'_gain_of_bader_electrons_with_the_hole": 1.16, "correction_for_the_hole's_images_already_included_eV": 0.0}}, {"line": "N 1s", "atom": "N2", "which_is": "N in Mo(NtBu)2(NMe2)2, bonded to 2 C and Mo, and to Mo of the surface", "atoms_like_it_with_itself": 2, "bond_lengths_ang": {"C": [1.45, 1.46], "Mo": [2.19], "surface Mo": [2.2]}, "height_over_the_clean_face's_outermost_heavy_atom_ang": 2.2, "binding_energy_eV": {"r²SCAN": 398.54, "RPBE": 398.58, "PBEsol": 398.73}, "shifts": [{"from": "free Mo(NtBu)2(NMe2)2's N bonded to 2 C and Mo", "eV": {"r²SCAN": 0.11, "RPBE": 0.02, "PBEsol": 0.23}, "initial-state_part_in_r²SCAN_eV": 2.12, "final-state_part_in_r²SCAN_eV": -2.01}], "in_r²SCAN": {"bader_charge_without_and_with_the_hole_e": [-1.24, -1.2], "species'_gain_of_bader_electrons_with_the_hole": 0.69, "correction_for_the_hole's_images_already_included_eV": 0.0}}, {"line": "C 1s", "atom": "C3", "which_is": "C in Mo(NtBu)2(NMe2)2, bonded to 3 H and N", "atoms_like_it_with_itself": 4, "bond_lengths_ang": {"H": [1.1, 1.1, 1.11], "N": [1.46]}, "height_over_the_clean_face's_outermost_heavy_atom_ang": 2.6, "binding_energy_eV": {"r²SCAN": 285.46, "RPBE": 285.4, "PBEsol": 285.37}, "shifts": [{"from": "free Mo(NtBu)2(NMe2)2's C bonded to 3 H and N", "eV": {"r²SCAN": -0.67, "RPBE": -0.83, "PBEsol": -0.63}, "initial-state_part_in_r²SCAN_eV": 1.79, "final-state_part_in_r²SCAN_eV": -2.46}], "in_r²SCAN": {"bader_charge_without_and_with_the_hole_e": [0.27, -0.82], "species'_gain_of_bader_electrons_with_the_hole": 0.6, "correction_for_the_hole's_images_already_included_eV": -0.01}}, {"line": "N 1s", "atom": "N4", "which_is": "N in Mo(NtBu)2(NMe2)2, bonded to C and Mo, and to Mo of the surface", "atoms_like_it_with_itself": 2, "bond_lengths_ang": {"C": [1.48], "Mo": [2.07], "surface Mo": [1.97]}, "height_over_the_clean_face's_outermost_heavy_atom_ang": 2.3, "binding_energy_eV": {"r²SCAN": 396.77, "RPBE": 396.83, "PBEsol": 397.05}, "shifts": [{"from": "free Mo(NtBu)2(NMe2)2's N bonded to C and Mo", "eV": {"r²SCAN": -0.67, "RPBE": -0.71, "PBEsol": -0.49}, "initial-state_part_in_r²SCAN_eV": 1.66, "final-state_part_in_r²SCAN_eV": -2.33}], "in_r²SCAN": {"bader_charge_without_and_with_the_hole_e": [-1.21, -1.18], "species'_gain_of_bader_electrons_with_the_hole": 0.88, "correction_for_the_hole's_images_already_included_eV": 0.0}}, {"line": "C 1s", "atom": "C5", "which_is": "C in Mo(NtBu)2(NMe2)2, bonded to N and 3 C", "atoms_like_it_with_itself": 2, "bond_lengths_ang": {"N": [1.48], "C": [1.53, 1.54, 1.54]}, "height_over_the_clean_face's_outermost_heavy_atom_ang": 3.5, "binding_energy_eV": {"r²SCAN": 286.06, "RPBE": 286.04, "PBEsol": 286.11}, "shifts": [{"from": "free Mo(NtBu)2(NMe2)2's C bonded to N and 3 C", "eV": {"r²SCAN": -0.3, "RPBE": -0.43, "PBEsol": -0.26}, "initial-state_part_in_r²SCAN_eV": 1.46, "final-state_part_in_r²SCAN_eV": -1.76}], "in_r²SCAN": {"bader_charge_without_and_with_the_hole_e": [0.42, -0.66], "species'_gain_of_bader_electrons_with_the_hole": 0.67, "correction_for_the_hole's_images_already_included_eV": -0.03}}, {"line": "C 1s", "atom": "C6", "which_is": "C in Mo(NtBu)2(NMe2)2, bonded to 3 H and C", "atoms_like_it_with_itself": 6, "bond_lengths_ang": {"H": [1.09, 1.09, 1.1], "C": [1.54]}, "height_over_the_clean_face's_outermost_heavy_atom_ang": 3.6, "binding_energy_eV": {"r²SCAN": 284.68, "RPBE": 284.69, "PBEsol": 284.64}, "shifts": [{"from": "free Mo(NtBu)2(NMe2)2's C bonded to 3 H and C", "eV": {"r²SCAN": -0.56, "RPBE": -0.71, "PBEsol": -0.54}, "initial-state_part_in_r²SCAN_eV": 1.34, "final-state_part_in_r²SCAN_eV": -1.9}], "in_r²SCAN": {"bader_charge_without_and_with_the_hole_e": [-0.01, -1.1], "species'_gain_of_bader_electrons_with_the_hole": 0.58, "range_of_the_like_atoms'_initial-state_shifts_from_this_one_eV": [0.0, 0.33], "correction_for_the_hole's_images_already_included_eV": -0.03}}, {"line": "Mo 3d5/2", "atom": "Mo7", "which_is": "surface Mo bonded to 10 Mo, and to N and Mo of the species", "atoms_like_it_with_itself": 2, "bond_lengths_ang": {"Mo": "2.71 to 3.26", "species N": [2.2], "species Mo": [2.65]}, "height_over_the_clean_face's_outermost_heavy_atom_ang": 0.1, "binding_energy_eV": {"r²SCAN": 227.78, "RPBE": 227.76, "PBEsol": 227.76}, "shifts": [{"from": "the substrate's own line", "eV": {"r²SCAN": -0.12, "RPBE": -0.14, "PBEsol": -0.14}, "initial-state_part_in_r²SCAN_eV": -0.05, "final-state_part_in_r²SCAN_eV": -0.07}], "in_r²SCAN": {"bader_charge_without_and_with_the_hole_e": [0.26, -0.21], "correction_for_the_hole's_images_already_included_eV": 0.0}}, {"line": "Mo 3d5/2", "atom": "Mo8", "which_is": "surface Mo bonded to 10 Mo, and to N of the species", "atoms_like_it_with_itself": 2, "bond_lengths_ang": {"Mo": "2.73 to 3.32", "species N": [1.97]}, "height_over_the_clean_face's_outermost_heavy_atom_ang": 0.4, "binding_energy_eV": {"r²SCAN": 228.15, "RPBE": 228.09, "PBEsol": 228.09}, "shifts": [{"from": "the substrate's own line", "eV": {"r²SCAN": 0.26, "RPBE": 0.2, "PBEsol": 0.2}, "initial-state_part_in_r²SCAN_eV": 0.35, "final-state_part_in_r²SCAN_eV": -0.09}], "in_r²SCAN": {"bader_charge_without_and_with_the_hole_e": [0.48, 0.01], "correction_for_the_hole's_images_already_included_eV": 0.0}}], "agreement_of_the_functionals": {"shifts_whose_sign_they_agree_on": 8, "shifts_whose_sign_they_disagree_on": 0, "other_shifts_within_0.1_eV_of_zero_in_one_or_more": 1, "their_mean_span": "0.17 eV, or 28% of the shifts' mean size"}, "clean_face's_top_atoms'_binding_energies_in_r²SCAN_eV": ["Mo bonded to 10 Mo, 0.0 Å deep: 227.71", "Mo bonded to 14 Mo, 2.1 Å deep: 228.03"], "structure": {"about": "In Å, with z along the outward normal. The atoms with lines are numbered, and the rest of the species and the slab's nearest atoms follow.", "cell_ang": [[12.963, 0.0, 0.0], [-6.1, 11.862, 0.0], [0.0, 0.0, 23.0]], "atoms": ["Mo1 0.00 0.00 0.00", "N2 -1.59 1.50 0.04", "C3 -2.94 1.17 0.48", "N4 1.42 1.50 0.17", "C5 2.01 2.13 1.37", "C6 -3.52 -1.93 1.45", "Mo7 -1.19 1.12 -2.09", "Mo8 -1.49 -1.58 -1.79", "C -2.00 -2.14 1.37", "C -1.80 -3.66 1.36", "C -1.34 -1.53 2.61", "N -1.42 -1.50 0.17", "H -4.00 -2.25 0.52", "H -3.81 -0.91 1.66", "H -3.93 -2.56 2.25", "H -0.76 -3.97 1.41", "H -2.32 -4.10 2.22", "H -2.26 -4.10 0.46", "H -1.51 -0.44 2.63", "H -0.26 -1.71 2.60", "H -1.74 -1.95 3.53", "C 3.53 1.96 1.42", "C 1.38 1.48 2.61", "C 1.78 3.65 1.40", "H 3.85 0.93 1.58", "H 3.99 2.33 0.49", "H 3.94 2.56 2.24", "H 0.29 1.65 2.62", "H 1.57 0.41 2.62", "H 1.78 1.91 3.53", "H 2.19 4.11 0.49", "H 2.32 4.08 2.24", "H 0.74 3.94 1.49", "C 2.94 -1.18 0.48", "N 1.59 -1.50 0.04", "C 1.34 -2.87 0.47", "H 3.66 -1.95 0.16", "H 3.24 -0.19 0.09", "H 3.02 -1.11 1.58", "H 2.15 -3.54 0.16", "H 0.37 -3.22 0.07", "H 1.27 -2.96 1.57", "C -1.34 2.86 0.48", "H -3.24 0.19 0.09", "H -3.66 1.95 0.16", "H -3.02 1.12 1.58", "H -0.38 3.23 0.08", "H -1.27 2.95 1.57", "H -2.15 3.54 0.17", "Mo 1.49 1.58 -1.79", "Mo 1.18 -1.12 -2.09", "Mo 0.74 -3.82 -2.14", "Mo -0.74 3.82 -2.14", "Mo 3.86 -0.52 -2.15", "Mo -3.86 0.52 -2.14", "Mo -1.92 -4.32 -2.13", "Mo 4.19 2.17 -2.13", "Mo 1.92 4.32 -2.13", "Mo -4.20 -2.17 -2.13", "Mo -2.31 2.18 -4.31", "Mo 0.00 0.00 -4.31", "Mo -2.62 8.59 -2.25", "Mo -3.48 3.27 -2.25", "Mo -2.65 -0.51 -4.28", "Mo -0.35 -2.68 -4.28", "Mo 0.35 2.69 -4.28", "Mo -3.02 -3.21 -4.25", "Mo -3.05 5.93 -2.16", "Mo 6.83 2.70 -2.16", "Mo -6.83 -2.70 -2.16", "Mo 2.29 7.00 -2.14"]}, "run_times": ["the ground state of a slab in VASP, in PBEsol and then RPBE and then r²SCAN (135 atoms): 6,160 s on 16 vCPUs (AMD EPYC).", "a core hole of a slab in VASP, in PBEsol and then RPBE and then r²SCAN, 8 runs (135 atoms): 5,339 to 12,733 s each on 16 vCPUs (AMD EPYC, Intel Xeon)."]}